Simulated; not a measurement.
{"formula": "NbMn2Pt9", "space_group": "P4/mmm", "property": "orbital make-up of the electronic states", "method": {"name": "r²SCAN, with Löwdin's projections of the states", "program": "our DFT code", "known_error": "In our tests on 61 crystals, our DFT code and VASP agreed within 0.05 eV on a centre and 1 point on a share nine times in ten, but another choice of orbitals often changes a share by 10 to 60% of itself, and typically moves a centre by 0.1 eV, or by 0.3 for an early metal's d and 0.7 for a metal's p."}, "notes": ["Our DFT code projects the states on free atoms' orbitals, made orthogonal by Löwdin's method, and our own script averages over energy, so counts and shares are approximate.", "A shell's centre is the mean energy of the middle 80% of its filled states, over all its element's atoms, and its marks are the means around their 10% and 90% points. Its count includes its share of the bonds, so a formally empty shell has one too.", "Energies are from the Fermi level, and states are counted down to −12 eV, or −17 for Nb 4d. A shell may have gaps between its marks, so its centre is a mean and needn't be a level. Weight in a distant band can pull a mark far out, and the centre too.", "Densities of states are of both spins, and are converged to about 5%, except beside narrow peaks and in dips. Those at the Fermi level are averaged over about 0.1 eV, so beside a steep edge they take in its tail.", "The rest of the states lies in shells that aren't named, such as most elements' outer s, or in no orbital, as between the atoms. Most metals' empty p shells aren't projected on, so their neighbours' counts and shares take in part of that weight.", "These states are calculated without spin–orbit coupling, which would split Pt 5d.", "The remaining notes are on the crystal's structure and ground state.", "r²SCAN can give a metal moments that are too large, or that the real one lacks, and can choose the wrong order."], "caution": "The crystal's structure or ground state is in some doubt; see the notes after the results.", "values": {"filled_shells": {"Nb 4d": {"electrons_per_atom": 4.1, "centre_eV": -3.9, "lower_mark_eV": -6.7, "upper_mark_eV": -0.8}, "Mn 3d": {"electrons_per_atom": 5.5, "centre_eV": -2.88, "lower_mark_eV": -5.2, "upper_mark_eV": -1.0}, "Pt 5d": {"electrons_per_atom": 9.0, "centre_eV": -3.59, "lower_mark_eV": -6.1, "upper_mark_eV": -1.0}}, "states_at_the_fermi_level_per_eV_per_atom": 0.71, "mean_states_per_eV_per_atom_in_ranges_from_the_fermi_level": {"−1.5 to 0 eV": 0.91, "−0.3 to 0 eV": 0.82, "0 to 0.3 eV": 0.52, "0 to 1.5 eV": 0.49}, "shares_at_the_fermi_level_percent": {"Pt 5d": 77, "Nb 4d": 6, "Mn 3d": 5, "the rest": 12}, "states_at_the_fermi_level_per_eV_per_atom_of_its_element": {"Nb 4d": 0.55, "Mn 3d": 0.21, "Pt 5d": 0.73}}, "structure": {"cell": {"a": 3.936, "c": 11.796}, "sites": [["Nb", "1a", 0, 0, 0], ["Mn", "2g", 0, 0, 0.3384], ["Pt", "1c", 0.5, 0.5, 0], ["Pt", "2e", 0, 0.5, 0.5], ["Pt", "2h", 0.5, 0.5, 0.333], ["Pt", "4i", 0, 0.5, 0.1654]], "relaxed_in": "r²SCAN", "starting_structure": "a calculated one from the Alexandria database"}, "ground_state": {"method": "r²SCAN", "program": "our DFT code", "energy_above_hull_meV_per_atom": 7, "magnetic_order": "ferromagnetic", "kind_of_order_is_decided_in_this_method": false}, "notes_on_the_results": {"notes": ["Within 1.5 eV of the Fermi level the density of states, per eV and atom and averaged over about 0.1 eV, is highest (1.25) at −0.95 eV. Within 1.5 eV of the Fermi level it is lowest (0.24) at +0.45 eV.", "The remaining notes are on the crystal's structure and ground state.", "The magnetic order is undecided, since the lowest states are too close to rank with confidence."]}, "run_times": {"this_property": ["Our DFT code, r²SCAN single point with density of states (12 atoms, 243 k-points, 1,734-point k-mesh for the density of states, spin-polarised): 39 s on 16 vCPUs (AMD EPYC)."]}}